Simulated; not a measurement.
{"formula": "Pb4(BO3)2(SO4)", "space_group": "P2_1/c", "property": "relaxed structure and ground state", "method": {"name": "vdW-DF3-opt2", "program": "VASP 6.6.1", "in_general": "The crystal is relaxed with density functional theory in VASP, a plane-wave PAW code, using vdW-DF3-opt2, a nonlocal van der Waals functional, with spin. DFT starts from a learned potential's guess (PET-MAD or PET-OMat) where that lies near the starting structure, and from the starting structure too where the guess goes far. A few collinear magnetic orders are tried wherever a moment survives, and the relaxation keeps the starting symmetry unless such an order lowers it. All this is at 0 K, for perfectly ordered crystals, without zero-point energy, spin–orbit coupling or a Hubbard U. VASP gives the energies, forces and stresses, and our own optimiser moves the atoms and the cell, with the stress corrected for the finite cutoff.", "caveats": ["Spin–orbit coupling, which is left out, may narrow this gap. In our tests on 186 insulators with lead, pooled over methods from PBE and r²SCAN to hybrids and G₀W₀, it took 0.3 eV off the gap in the median, and up to 1.4."]}, "values": {"volume_Å3_per_atom": 14.65, "density_g_per_cm3": 6.95, "formation_energy_eV_per_atom": -1.781, "band_gap_eV": 2.94, "least_direct_gap_eV": 3.11, "magnetic_order": "none"}, "structure": {"cell": {"a": 6.927, "b": 15.952, "c": 9.61, "beta": 110.22}, "sites": [["Pb", "4e", -0.0034, 0.18, 0.4243], ["Pb", "4e", 0.14, 0.0618, 0.7978], ["Pb", "4e", 0.3508, 0.0718, 0.2006], ["Pb", "4e", 0.4501, 0.6714, 0.9061], ["B", "4e", 0.2025, 0.2452, 0.2281], ["B", "4e", 0.2642, 0.5025, 0.9991], ["S", "4e", 0.2828, 0.6314, 0.5083], ["O", "4e", 0.0523, 0.2011, 0.7408], ["O", "4e", 0.0813, 0.5959, 0.5017], ["O", "4e", 0.1811, 0.5067, 0.845], ["O", "4e", 0.2331, 0.0676, 0.5748], ["O", "4e", 0.2588, 0.2438, 0.1043], ["O", "4e", 0.283, 0.1839, 0.337], ["O", "4e", 0.2989, 0.7226, 0.5509], ["O", "4e", 0.3082, 0.6223, 0.3607], ["O", "4e", 0.3801, 0.5696, 0.0739], ["O", "4e", 0.4525, 0.5865, 0.6264]], "relaxed_in": "vdW-DF3-opt2", "starting_structure": "a measured one from the Crystallography Open Database", "before_relaxation": {"space_group": "P2_1/c", "cell": {"a": 6.936, "b": 15.878, "c": 9.605, "beta": 110.77}, "sites": [["Pb", "4e", 0.0065, 0.1779, 0.4249], ["Pb", "4e", 0.1447, 0.0603, 0.7964], ["Pb", "4e", 0.3497, 0.0714, 0.2047], ["Pb", "4e", 0.4379, 0.6756, 0.9053], ["B", "4e", 0.2041, 0.2479, 0.2257], ["B", "4e", 0.263, 0.5039, 0.9989], ["S", "4e", 0.2847, 0.6338, 0.512], ["O", "4e", 0.0576, 0.1973, 0.7388], ["O", "4e", 0.0853, 0.5986, 0.4966], ["O", "4e", 0.1791, 0.5066, 0.8438], ["O", "4e", 0.2309, 0.0648, 0.5754], ["O", "4e", 0.2607, 0.2471, 0.1042], ["O", "4e", 0.2796, 0.1848, 0.3329], ["O", "4e", 0.2956, 0.7232, 0.5596], ["O", "4e", 0.3177, 0.631, 0.369], ["O", "4e", 0.3844, 0.5701, 0.0724], ["O", "4e", 0.4489, 0.589, 0.6284]]}}, "measured": ["Measured at 294 K: a = 6.936 Å, b = 15.878 Å, c = 9.605 Å and β = 110.77° (Ruan et al., Journal of Solid State Chemistry, 2018; COD 1561146). The relaxed volume is 0.8% larger. In the measured cell, the relaxed fractional coordinates put every atom within 0.17 Å of its measured place."], "notes_on_the_results": {"notes": ["Relaxed Pb₄(BO₃)₂(SO₄): space group P2_1/c, 68 atoms in the primitive cell, 14.65 Å³ per atom, 6.95 g/cm³", "Neighbours: Pb1 has 7 O at 2.37 to 2.97 Å [1 more O at 3.15 Å]. Pb2 has 5 O at 2.32 to 2.90 Å [1 more O at 3.14 Å]. Pb3 has 7 O (3 at 2.32 to 2.45 and 4 at 2.75 to 2.98 Å) [1 more O at 3.44 Å]. Pb4 has 6 O at 2.45 to 3.01 Å [1 more O at 3.16 Å]. B1 and B2 have 3 O at 1.37 to 1.40 Å. S has 4 O (1 at 1.49 and 3 at 1.50 Å). O1 has 1 B at 1.38 Å and 3 Pb (1 at 2.32, 1 at 2.71 and 1 at 2.95 Å). O2 and O8 have 1 S at 1.49 to 1.50 Å and 2 Pb at 2.75 to 2.98 Å. O3 and O9 have 1 B at 1.38 to 1.39 Å and 2 Pb at 2.32 to 2.45 Å. O4 and O6 have 1 B at 1.39 to 1.40 Å and 3 Pb at 2.36 to 2.70 Å. O5 has 1 B at 1.37 Å and 3 Pb (1 at 2.37, 1 at 2.46 and 1 at 2.89 Å). O7 has 1 S at 1.50 Å and 2 Pb at 2.63 and 2.65 Å. O10 has 1 S at 1.50 Å and 3 Pb (1 at 2.69, 1 at 2.78 and 1 at 3.01 Å). The shortest Pb–B distance is 2.92 Å and Pb–Pb 3.61 Å.", "DFT ends in this structure both from the starting structure and from a learned potential's guess.", "Formation energy: −1.781 eV per atom, from fcc Pb (space group Fm-3m), α-rhombohedral B (space group R-3m), orthorhombic S₈ (space group Fddd) and O₂ molecules.", "Magnetism: no moments survive from a start with parallel spins.", "Band gap (vdW-DF3-opt2): 2.94 eV, indirect, from the zone-boundary point k = (0, 0.5, 0.5) to Γ. The least direct gap is 3.11 eV, at Γ. Spin–orbit coupling, which is left out, may narrow this gap. In our tests on 186 insulators with lead, pooled over methods from PBE and r²SCAN to hybrids and G₀W₀, it took 0.3 eV off the gap in the median, and up to 1.4. Here k is in the reciprocal axes of the conventional cell."]}, "run_times": {"this_calculation": ["The learned potential PET-MAD, first guess at the structure, which DFT may not use (68 atoms): 17 s on 4 vCPUs (Intel Xeon).", "VASP, vdW-DF3-opt2 single point, 2 runs (68 atoms, 6 k-points, spin-polarised, light settings): 8.6 to 12 min each on 32 vCPUs.", "The learned potential PET-OMat, finite-difference Hessian to precondition DFT's relaxation, 3 runs (68 atoms): 19 to 28 s each on 4 vCPUs (Intel Xeon), summing to 74 s.", "VASP, vdW-DF3-opt2 relaxation, 3 runs (68 atoms): from 32 min (6 k-points, 5 steps) to 64 min (24 k-points, 3 steps) on 32 vCPUs (AMD EPYC), summing to 2.3 h.", "VASP, vdW-DF3-opt2 single point with band energies (68 atoms, 12 k-points, bands at 74 k-points): 67 min on 32 vCPUs (AMD EPYC).", "Together these used 119 vCPU-hours."]}}